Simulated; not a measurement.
{"conductor": "Ru (hcp)", "grain_boundary": "asymmetric 70° boundary (10 -6 -4 1)/(8 -6 -2 -9)", "guest": "C", "series": ["One C atom in each repeat of the asymmetric 70° boundary (10 -6 -4 1)/(8 -6 -2 -9) of Ru (hcp)"], "method_of_the_energies": "Plane-wave PAW DFT in our DFT code, at 0 K, without vibrations or spin–orbit coupling. The periodic cell has 238 atoms, and two boundaries about 16 Å apart, which an inversion makes alike. r²SCAN relaxed its atoms (to 0.015 eV/Å, on a coarser mesh, and without the program's test for saddles) and its third vector. The energies are single points on a mesh of 20 k-points in the whole zone, in a single layer along the normal, with a Gaussian smearing of 0.15 eV extrapolated to none, and with the search for lower electronic states on. Those in PBEsol and RPBE are on r²SCAN's structures, scaled evenly to each method's own bulk volume. The plane waves fade out smoothly around 540 eV in r²SCAN, 510 eV in PBEsol and 510 eV in RPBE. The segregation energy is the cost of moving the guest to the boundary from the perfect crystal, so a negative one favours the boundary. In the perfect crystal the guest has the lowest of 3 forms that r²SCAN relaxed, in holes that a learned potential proposed or in an atom's place. That cell is fixed, and has 144 sites and 66 k-points. Any of the host's atoms that are gained or lost count at the bulk's energy. The clean boundary has the same cutoffs and k-points.", "method_of_the_resistance": "Landauer transmission at zero bias between two semi-infinite perfect crystals, from plane-wave PAW DFT in our DFT code, in r²SCAN, PBEsol and LAK (the meta-GGA of Lebeda, Aschebrock and Kümmel), all on one structure. The junction's potential comes from a slab of 344 atoms, with about 15 Å or more of each crystal, k-points that span 38 Å or more, a Gaussian smearing of 0.1 eV and no search for lower electronic states. Each crystal's potential comes from a bulk run of its own. The plane waves fade out smoothly around 540 eV in r²SCAN, 510 eV in PBEsol and 570 eV in LAK. The conductance per area, G, is averaged over the electrons' energies at 300 K, with the atoms at rest, and is summed over 52 inequivalent k-points in r²SCAN, on a fixed mesh of 10×10. With G₁ and G₂ the perfect crystals' ballistic conductances, the specific resistance is 1/G − (1/G₁ + 1/G₂)/2, a formula that takes the arriving electrons' directions to be randomised. 1 fΩ m² is 10⁻¹⁵ Ω m². The junction is one boundary of the periodic cell, cut midway to the next on each side, and not relaxed again. The program's second, refined self-consistent run was left out.", "structure_found_by": "The clean boundary is the lowest that r²SCAN relaxed after a search on learned potentials. The learned potential PET-MAD relaxed one C atom in each of 152 of the boundary's holes, which gave 94 unlike sites that lie within 4 Å of its plane and beside a disturbed atom. This series takes that potential's three lowest, and others spread evenly over its ranks. This one was number 79 from the lowest, and r²SCAN relaxed it, with no annealing. The guests repeat with the cell.", "tests": "For three lone O and C atoms at such boundaries in Ru and Cu, finer meshes at the boundary changed the segregation energy by at most 0.025 eV (2.5%). A finer sum over k-points, with 15 Å of each crystal in place of 11, changed the added resistance by at most 3% of itself. Thicker grains weren't tested with a guest. Without one, grains about 1.7 times as thick changed the resistance by 7% in MoSi2, by 4% in Cu and by under 2% in seven other conductors. On 15 ordered grain boundaries in 11 conductors, 25 Å of each crystal in the slab changed the resistance by at most 0.5%. As a second code, SIESTA with TBtrans repeated 21 of our smaller general boundaries and faults in PBEsol, on the same structures and by the same formula. Of those, 9 had guests, and all were drawn at random. Our DFT code's whole resistance differed from SIESTA's by a median 0.9%, and by at most 19%.", "lab_check": "We found no usable measurement of what a known amount of an impurity adds to a boundary's resistance. On elemental metals' clean boundaries this method missed its lab check, as in earlier studies, since real polycrystals resisted up to several times as much. These energies haven't been compared with measurements.", "geometry": {"chosen": "At random, from the boundaries with unlike planes on the two sides that fit a small periodic cell, are turned by over 15° and lie over 10° from a symmetric one. It stands for a general boundary, but isn't a draw from a real film's.", "lower grain": {"plane": "(10 -6 -4 1)", "along_x": "[0 -1 1 -2]"}, "upper grain": {"plane": "(8 -6 -2 -9)", "along_x": "[-2 -5 7 0]"}, "disorientation_deg": 70, "that_smallest_equivalent_rotation's_axis_from_the_boundary's_normal_deg": 36, "largest_strain_of_either_grain_in_the_plane_percent": 0.14, "r²SCAN_lattice_constants_A": [2.704, 2.704, 4.262]}, "guests_per_nm2": 0.99, "segregation_energy_eV": {"r²SCAN": 0.06, "PBEsol": 0.12, "RPBE": 0.08}, "resistance": {"r²SCAN": {"specific_resistance_fOhm_m2": 0.809, "conductance_per_fOhm_m2": 0.6933, "perfect_crystal's_ballistic_conductance_per_fOhm_m2": {"lower grain": 1.48, "upper grain": 1.69}, "percent_of_channels_reflected": {"lower grain": 53.3, "upper grain": 58.9}, "percent_that_must_reflect_for_want_of_a_channel_at_the_same_wavevector_of_this_cell": {"lower grain": 0.0, "upper grain": 12.0}, "change_in_the_resistance_on_every_other_k_point_percent": -0.2}, "PBEsol": {"specific_resistance_fOhm_m2": 0.81, "conductance_per_fOhm_m2": 0.6914, "perfect_crystal's_ballistic_conductance_per_fOhm_m2": {"lower grain": 1.48, "upper grain": 1.68}, "percent_of_channels_reflected": {"lower grain": 53.1, "upper grain": 58.8}, "percent_that_must_reflect_for_want_of_a_channel_at_the_same_wavevector_of_this_cell": {"lower grain": 0.0, "upper grain": 13.0}, "change_in_the_resistance_on_every_other_k_point_percent": -0.4}, "LAK": {"specific_resistance_fOhm_m2": 0.817, "conductance_per_fOhm_m2": 0.6896, "perfect_crystal's_ballistic_conductance_per_fOhm_m2": {"lower grain": 1.48, "upper grain": 1.69}, "percent_of_channels_reflected": {"lower grain": 53.6, "upper grain": 59.1}, "percent_that_must_reflect_for_want_of_a_channel_at_the_same_wavevector_of_this_cell": {"lower grain": 0.0, "upper grain": 12.0}, "change_in_the_resistance_on_every_other_k_point_percent": -0.1}}, "its_range_across_methods_as_percent_of_their_mean": 1.0, "resistivity_that_one_such_boundary_across_a_line_every_10_nm_would_add_uOhm_cm": {"r²SCAN": 8.09, "PBEsol": 8.1, "LAK": 8.17}, "the_clean_boundary": {"r²SCAN_energy_J_m2": 2.21, "specific_resistance_fOhm_m2": {"r²SCAN": 0.76, "PBEsol": 0.763, "LAK": 0.765}}, "added_resistance": {"fOhm_m2": {"r²SCAN": 0.049, "PBEsol": 0.047, "LAK": 0.052}, "as_percent_of_the_clean": {"r²SCAN": 6.5, "PBEsol": 6.2, "LAK": 6.8}, "agreement": "Every method has the resistance rise.", "fOhm_m2_on_every_other_k_point": {"r²SCAN": 0.045, "PBEsol": 0.043, "LAK": 0.048}}, "the_boundary": {"about": "In r²SCAN, against the perfect crystal with as many atoms. An atom is disturbed if its dozen or so nearest neighbours lie, as a root mean square, over 0.26 Å from their places on either side. Those counts, the distances and the holes are of the host's atoms alone. A guest's neighbours reach to 1.25 times its shortest bond to another element, allowing for the atoms' sizes.", "guests": [{"height_over_the_boundary's_plane_A": 3.0, "neighbours_A": [["Ru", 1.97], ["Ru", 1.98], ["Ru", 1.98], ["Ru", 1.99], ["Ru", 2.01], ["Ru", 2.12]], "Voronoi_volume_A3": 8.2, "Bader_charge_e": -0.87}], "the_guest_in_the_bulk": {"sort": "an added atom", "neighbours_A": [["Ru", 2.0], ["Ru", 2.0], ["Ru", 2.0], ["Ru", 2.0], ["Ru", 2.0], ["Ru", 2.0]], "Voronoi_volume_A3": 8.0, "Bader_charge_e": -0.9}, "farthest_that_a_host_atom_moved_A": 0.29, "with_the_guests": {"repeat's_area_A2": 100.7, "excess_volume_A3_per_A2": 0.34, "disturbed_atoms_per_nm2": 39.7, "thickness_of_their_layer_A": 7.0, "change_in_pairs_within_3.24_A_per_nm2": {"Ru–Ru": -15.9}, "shortest_distances_A": {"Ru–Ru": {"here": 2.39, "in_the_bulk": 2.64}}, "roomiest_hole's_distance_to_its_atoms_A": {"here": 2.1, "in_the_bulk": 1.89}}, "clean": {"repeat's_area_A2": 100.7, "excess_volume_A3_per_A2": 0.29, "disturbed_atoms_per_nm2": 38.7, "thickness_of_their_layer_A": 6.9, "change_in_pairs_within_3.24_A_per_nm2": {"Ru–Ru": -16.9}, "shortest_distances_A": {"Ru–Ru": {"here": 2.39, "in_the_bulk": 2.64}}, "roomiest_hole's_distance_to_its_atoms_A": {"here": 2.11, "in_the_bulk": 1.89}}}, "structure": {"repeat_in_the_plane_A": [[9.7382, 0.0, 0.0], [4.1066, 10.3436, 0.0]], "lower_crystal": {"fills_the_heights_below_A": -0.134, "vectors_A": [[-9.7382, 0.0, 0.0], [-4.1066, -10.3436, 0.0], [-3.7427, -2.0334, 0.2681]], "atoms_A": [["Ru", 5.054, 1.687, -1.586], ["Ru", 3.558, 0.169, -0.022]]}, "atoms_between_A": [["Ru", 3.566, 0.169, -0.024], ["Ru", 10.279, 10.175, 0.024], ["Ru", 3.909, 8.488, 0.286], ["Ru", 6.544, 8.135, 0.315], ["Ru", 9.913, 6.445, 0.55], ["Ru", 2.798, 6.116, 0.573], ["Ru", 6.176, 4.414, 0.777], ["Ru", 8.795, 4.069, 0.801], ["Ru", 2.452, 2.378, 1.022], ["Ru", 5.065, 2.045, 1.087], ["Ru", 8.418, 0.346, 1.313], ["Ru", 1.319, 0.012, 1.343], ["Ru", 8.787, 8.664, 1.604], ["Ru", 11.401, 8.319, 1.677], ["Ru", 5.031, 6.624, 1.878], ["Ru", 7.656, 6.282, 1.923], ["Ru", 11.052, 4.58, 2.086], ["Ru", 3.937, 4.254, 2.134], ["Ru", 9.941, 2.195, 2.398], ["Ru", 7.312, 2.556, 2.416], ["Ru", 3.552, 0.504, 2.658], ["Ru", 6.17, 0.196, 2.688], ["Ru", 3.91, 8.854, 2.919], ["Ru", 6.496, 8.494, 2.982], ["Ru", 9.935, 6.785, 3.248], ["Ru", 2.793, 6.485, 3.271], ["Ru", 8.821, 4.404, 3.455], ["Ru", 6.18, 4.756, 3.482], ["Ru", 2.454, 2.695, 3.72], ["Ru", 5.064, 2.383, 3.751], ["Ru", 8.396, 0.704, 3.943], ["Ru", 1.338, 0.353, 3.997], ["Ru", 8.855, 9.006, 4.198], ["Ru", 11.444, 8.725, 4.427], ["Ru", 7.588, 6.659, 4.52], ["Ru", 5.001, 7.054, 4.645], ["Ru", 11.033, 4.855, 4.719], ["Ru", 3.947, 4.627, 4.747], ["Ru", 9.975, 2.497, 5.008], ["Ru", 7.313, 2.944, 5.111], ["Ru", 3.566, 0.797, 5.363], ["Ru", 6.17, 0.512, 5.441], ["Ru", 8.805, 4.997, 5.957], ["Ru", 6.966, 8.691, 5.987], ["Ru", 12.144, 6.768, 5.994], ["Ru", 9.598, 7.486, 6.09], ["Ru", 6.131, 5.209, 6.2], ["Ru", 4.979, 2.819, 6.263], ["Ru", 8.59, 0.112, 6.419], ["Ru", 2.35, 2.793, 6.564], ["Ru", 1.311, 0.248, 6.571], ["Ru", 4.373, 8.33, 6.686], ["Ru", 3.644, 4.95, 7.168], ["Ru", 9.437, 2.402, 7.339], ["Ru", 10.835, 4.883, 7.385], ["Ru", 11.317, 8.743, 7.457], ["Ru", 6.906, 1.784, 7.66], ["Ru", 7.635, 6.854, 7.784], ["Ru", 7.82, 4.204, 8.018], ["Ru", 8.842, 9.192, 8.048], ["Ru", 4.169, 1.438, 8.13], ["Ru", 5.095, 6.515, 8.505], ["Ru", 6.142, 8.911, 8.573], ["Ru", 5.402, 3.824, 8.602], ["Ru", 1.637, 1.245, 8.775], ["Ru", 12.135, 6.245, 9.027], ["Ru", 2.735, 3.545, 9.083], ["Ru", 8.785, 0.787, 9.241], ["Ru", 3.554, 8.533, 9.299], ["Ru", 9.56, 5.936, 9.312], ["Ru", 9.992, 3.164, 9.705], ["Ru", 6.124, 0.4, 9.737], ["Ru", 10.649, 8.233, 9.873], ["C", 8.444, 4.426, 9.899], ["Ru", 6.792, 5.496, 10.109], ["Ru", 7.241, 2.698, 10.183], ["Ru", 8.013, 7.86, 10.298], ["Ru", 3.517, 0.064, 10.326], ["Ru", 4.27, 5.077, 10.611], ["Ru", 4.652, 2.408, 10.672], ["Ru", 5.023, 10.05, 10.845], ["Ru", 5.387, 7.482, 10.936], ["Ru", 11.441, 4.735, 11.196], ["Ru", 2.043, 2.078, 11.262], ["Ru", 12.132, 9.685, 11.424], ["Ru", 12.521, 7.096, 11.478], ["Ru", 9.165, 1.661, 11.767], ["Ru", 8.777, 4.292, 11.846], ["Ru", 9.492, 9.313, 11.952], ["Ru", 9.881, 6.713, 11.968], ["Ru", 6.124, 3.954, 12.264], ["Ru", 6.509, 1.325, 12.279], ["Ru", 6.894, 8.947, 12.478], ["Ru", 7.269, 6.353, 12.554], ["Ru", 3.528, 3.598, 12.779], ["Ru", 3.909, 0.969, 12.83], ["Ru", 4.268, 8.591, 13.043], ["Ru", 4.648, 5.981, 13.079], ["Ru", 10.637, 3.227, 13.326], ["Ru", 1.286, 0.603, 13.36], ["Ru", 11.378, 8.213, 13.57], ["Ru", 11.763, 5.606, 13.624], ["Ru", 8.02, 2.851, 13.843], ["Ru", 8.396, 0.228, 13.897], ["Ru", 8.771, 7.84, 14.104], ["Ru", 9.152, 5.249, 14.197], ["Ru", 5.404, 2.482, 14.389], ["Ru", 9.883, 10.208, 14.43], ["Ru", 6.144, 7.481, 14.647], ["Ru", 6.517, 4.871, 14.7], ["Ru", 2.786, 2.116, 14.927], ["Ru", 7.263, 9.839, 14.961], ["Ru", 3.525, 7.108, 15.187], ["Ru", 3.901, 4.492, 15.23], ["Ru", 9.896, 1.746, 15.465], ["Ru", 4.645, 9.481, 15.506], ["Ru", 10.644, 6.744, 15.727], ["Ru", 11.019, 4.125, 15.77], ["Ru", 7.274, 1.377, 16.005], ["Ru", 11.763, 9.104, 16.034]], "upper_crystal": {"fills_the_heights_above_A": 16.149, "vectors_A": [[-9.7382, 0.0, 0.0], [-4.1066, -10.3436, 0.0], [0.7426, 4.988, 0.2679]], "atoms_A": [["Ru", 8.017, 6.37, 16.261], ["Ru", 8.395, 3.754, 16.306]]}}, "run_times": ["relaxations of the guest in the boundary's holes, on the learned potential PET-MAD (238 atoms): 542 s on 32 vCPUs (AMD EPYC).", "r²SCAN relaxation of the boundary with its guest, in our DFT code (238 atoms): 28 s on one H200.", "r²SCAN single points of the grains' perfect crystals, in our DFT code, 2 runs (2 atoms): 10 to 12 s each on one H200.", "r²SCAN relaxation of the clean boundary, in our DFT code (236 atoms): 16 s on one H200.", "relaxations of the guest in the perfect crystal's holes, on the learned potential PET-MAD (145 atoms): 63 s on 16 vCPUs (Intel Xeon).", "r²SCAN relaxation of the guest in the perfect crystal, in our DFT code, 3 runs (144 to 145 atoms): 190 to 307 s each on 16 vCPUs (AMD EPYC).", "r²SCAN single point of the perfect supercell, in our DFT code (144 atoms): 56 s on 16 vCPUs (AMD EPYC).", "r²SCAN single point of the guest in the perfect crystal, in our DFT code (145 atoms): 96 s on one H200.", "r²SCAN single point of the perfect supercell, in our DFT code (144 atoms): 72 s on one H200.", "PBEsol relaxation of the bulk, in our DFT code (2 atoms): 8 s on 16 vCPUs (AMD EPYC).", "PBEsol single point of the guest in the perfect crystal, in our DFT code (145 atoms): 54 s on one H200.", "PBEsol single point of the perfect supercell, in our DFT code (144 atoms): 40 s on one H200.", "RPBE relaxation of the bulk, in our DFT code (2 atoms): 9 s on 16 vCPUs (AMD EPYC).", "RPBE single point of the guest in the perfect crystal, in our DFT code (145 atoms): 67 s on one H200.", "RPBE single point of the perfect supercell, in our DFT code (144 atoms): 44 s on one H200.", "r²SCAN single point of the bicrystal with its guests, in our DFT code (238 atoms): 100 s on one H200.", "PBEsol single point of the bicrystal with its guests, in our DFT code (238 atoms): 48 s on one H200.", "PBEsol single points of the grains' perfect crystals, in our DFT code (2 atoms): 13 s on one H200.", "RPBE single point of the bicrystal with its guests, in our DFT code (238 atoms): 56 s on one H200.", "RPBE single points of the grains' perfect crystals, in our DFT code (2 atoms): 9 s on one H200.", "r²SCAN single point of the bicrystal, in our DFT code (236 atoms): 90 s on one H200.", "PBEsol single point of the bicrystal, in our DFT code (236 atoms): 50 s on one H200.", "RPBE single point of the bicrystal, in our DFT code (236 atoms): 46 s on one H200.", "r²SCAN transmission in our DFT code, 2 runs (343 to 344 atoms): 297 to 310 s each on one H200.", "PBEsol transmission in our DFT code, 2 runs (343 to 344 atoms): 279 to 287 s each on one H200.", "LAK transmission in our DFT code, 2 runs (343 to 344 atoms): 324 to 329 s each on one H200.", "r²SCAN relaxation of the boundary with its guests taken out again, in our DFT code (236 atoms): 22 s on one H200."]}